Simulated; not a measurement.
{"formula": "Ba3MgTaNbO9", "space_group": "P3m1", "property": "piezoelectric response", "method": {"name": "r²SCAN, from the Berry phases and stresses of strained cells, the Born charges and the vibrations at Γ, at 0 K", "program": "dft", "known_error": "In our tests of r²SCAN on three crystals like wurtzite, d₃₃ was 2 to 20% from the measured one, and a soft crystal's coefficients, or those whose electrons' and atoms' parts largely cancel, can be much further off."}, "notes": ["The coefficients are the independent ones of one domain, in Voigt's notation, with x along a and y in the plane of a and b. e is for a held strain, and d for a free crystal. Both change sign in the inverted crystal.", "The values leave out spin–orbit coupling.", "The remaining notes are on the crystal's structure and ground state.", "In a wide-gap oxide of Ti, V, Nb, Ta, Mo or W, the gap in r²SCAN is typically 0 to 15% below the measured edge of absorption, by our tests."], "values": {"largest_longitudinal_e_C_per_m2": 0.49, "largest_longitudinal_d_pC_per_N": 3.0, "largest_shear_d_pC_per_N": 5.5, "size_of_hydrostatic_d_pC_per_N": 1.3, "largest_longitudinal_g_mV_m_per_N": 10.1, "largest_thickness_coupling_k2_percent": 0.3, "largest_shear_thickness_coupling_k2_percent": 0.7, "largest_clamped_film_e31f_C_per_m2": 0.4, "largest_harvesting_figure_GPa": 0.52, "e_C_per_m2": {"e15": 0.31, "e22": 0.25, "e31": 0.19, "e33": 0.19}, "d_pC_per_N": {"d15": 4.4, "d22": 1.7, "d31": 0.4, "d33": 0.4}, "elastic_constants_GPa": {"C11": 270, "C12": 84.6, "C13": 74.9, "C33": 284, "C44": 80.3, "C14": 13.4}}, "structure": {"cell": {"a": 5.783, "c": 7.101}, "sites": [["Ba", "1a", 0, 0, 0], ["Ba", "1b", "1/3", "2/3", 0.3362], ["Ba", "1c", "2/3", "1/3", 0.667], ["Mg", "1a", 0, 0, 0.5028], ["Ta", "1b", "1/3", "2/3", 0.8237], ["Nb", "1c", "2/3", "1/3", 0.1797], ["O", "3d", 0.1718, 0.8282, 0.6748], ["O", "3d", 0.4993, 0.5007, 0.9996], ["O", "3d", 0.8282, 0.1718, 0.3249]], "relaxed_in": "r²SCAN", "starting_structure": "a calculated one from the Materials Project"}, "ground_state": {"method": "r²SCAN", "program": "dft", "energy_above_hull_meV_per_atom": 0, "magnetic_order": "none"}, "notes_on_the_results": {"notes": ["The longitudinal e is largest in size along (x, y, z) = (0.00, 0.86, 0.51), at +0.49 C/m². Of that, −0.01 comes from the electrons with the atoms held, and +0.50 from the atoms' shifts.", "A plate's most nearly longitudinal thickness vibration has a coupling k² of up to 0.3%, with the plate's normal along (x, y, z) = (0.00, 0.83, 0.56). Along it, the static permittivity with the cell held is 32.2, and the stiffness against stretching is 240 GPa. A shear thickness vibration's k² is up to 0.7%, with the normal along a. Its motion is along (x, y, z) = (0.00, −0.53, 0.85), with an e of 0.39 C/m² in size and a stiffness at zero field of 71.8 GPa. The static permittivity along that normal is 35.6.", "In a film that its substrate holds in the plane, the transverse coefficient e₃₁,f, which is the charge on its faces for a stretch in the plane, is up to 0.40 C/m² in size, with the film's normal along (x, y, z) = (0.00, 1.00, 0.06). With that normal, e₃₁,f is −0.40 C/m² for a stretch along (x, y, z) = (1.00, 0.00, 0.00), against −0.13 for one across that. Of the −0.40, +0.02 comes from the electrons with the atoms held, and −0.42 from the atoms' shifts. The harvesting figure e₃₁,f²/ε is up to 0.52 GPa, with the normal along (x, y, z) = (0.00, 1.00, 0.07), where the film's relative permittivity is 35.8.", "In size, the largest longitudinal d is 3.0 pC/N, along (x, y, z) = (0.00, 0.89, 0.46). The largest voltage coefficient g of a plate with electrodes on its faces, which is d over the free crystal's permittivity, both along its normal, is 10.1 mV m/N, along (x, y, z) = (0.00, 0.85, 0.53). The largest shear coefficient of any cut is 5.5 pC/N in size, with the field along a, and the shear in a plane that contains the field. The hydrostatic coefficient, which is the polarisation that an equal pressure on all sides gives, is 1.3 pC/N in size. For a field along the polar axis, in whichever sense gives the larger result, the least of the three principal strain coefficients is 0.4 pC/N. That is no further from zero than its error of 0.8 pC/N, so its sign isn't settled."]}, "run_times": {"this_property": ["r²SCAN DFPT Γ-point phonons, permittivity and Born charges with their ground state (15 atoms, 4×4×4 k-mesh, further k-points of its own for the field's response): 3.1 min on 4 vCPUs (Intel Xeon Platinum 8259CL).", "r²SCAN single point with Berry-phase polarisation, 5 runs (15 atoms, 100 k-points): 13 to 23 s each on 4 vCPUs (AMD EPYC), summing to 1.7 min.", "Together these used 19 vCPU-minutes."]}}